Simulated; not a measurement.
{"step": "Si2H6* → SiH3SiH2* + H*", "face": "Cu(111)", "about": "Part of a network of reactions for the thermal atomic layer deposition of Cu on itself. The slab was cut from the crystal at rev-vdW-DF2's lattice (a = 3.608 Å), and is 6.2 Å thick, with its lowest 50% of atoms held. In rev-vdW-DF2's tests of this slab with Cl, CO and an adatom, a finer k-mesh than the energies' moved an energy of adsorption by up to 0.02 eV (1.4%), a wider cell (where the site was the same) by 0.03 eV (2.2%), and more held layers by 0.04 eV (3.0%), where the percentages are of those energies' mean size.", "method": "Plane-wave PAW DFT in our DFT code. rev-vdW-DF2 made the structures and vibrations, from starts that learned potentials proposed, and r²SCAN+rVV10, optB88-vdW and RPBE are single points on those structures. optB88-vdW is close kin to rev-vdW-DF2, so their agreement shows little, and RPBE has no dispersion, so it binds large fragments too weakly. A star marks what is adsorbed. Each fragment is alone in its cell on a clean face, where a film that grows is crowded and rough. Energies are electronic, with no zero-point energy unless they say so. The slab is Cu64, with its lowest 32 atoms held, in a cell of 0.90 nm² by 22.5 Å, with a dipole correction. Its k-mesh is 2×2 shifted for structures and 4×4 shifted for energies, which are extrapolated from a Gaussian smearing of 0.2 eV. Each energy had a search for lower electronic states. rev-vdW-DF2's also tested for a magnet, and the other methods have spin only where it found one. Wavenumbers are with the slab held still, so by the reduced mass the stretch of a bond to one of its atoms is too low, by up to about half where that atom is much the lighter. Reactants and products are each at their lowest found, and apart, from runs that aren't among those timed here. For a metal complex that any cycle doses, a whole silane, H2, O2, O3 and N2O, that is only among the forms in which it lands from the gas. Free molecules and solids were relaxed in rev-vdW-DF2 too, in cells and meshes of their own, and each method has one cutoff for them and the slab. Atoms count as bonded within 1.22 times the sum of their covalent radii plus 0.1 Å, and hollows of different stacking aren't told apart.", "search": "The learned potential PET-MAD began 18 scans and 40 guesses with the bonds half made, and refined the lowest, which it also tried at 24 other places. Another learned potential climbed from 32 copies of the lowest tops. DFT tried 4 of the lowest paths, and a lower one may exist. Moves between sites and conformers are taken to be faster than the step. One calculator jumped between all these structures, which is the likely cause of any warning on its trajectory's energy.", "known_errors": ["Against 15 barriers of small molecules on Ru, Rh, Ir and NiAl, derived from measurements (three are those of functionals that match molecular beams, one of them RPBE), the mean absolute error was 0.41 eV (46% of the mean size) in rev-vdW-DF2, 0.50 (55%) in r²SCAN+rVV10, 0.35 (39%) in optB88-vdW and 0.16 (18%) in RPBE. On average rev-vdW-DF2 put the 7 from the gas 0.56 eV (77%) too low, the 5 splittings on the surface 0.29 eV (31%) too low and the 3 recombinations 0.28 eV (22%) too high. In rev-vdW-DF2, 29 differences between them of over 0.2 eV (0.87 on average) were 58% off, and 86% had the right sign. So rev-vdW-DF2 missed our pass mark (0.2 eV and 25%, with differences under 50% off and 85% right in sign). RPBE met it. Trends between faces are barely tested. No measured case had a halogen, a precursor or a large ligand, or was on Mo or a silicide.", "A random 162 steps were searched again on PET-MAD alone, about three times as hard and from another seed. In rev-vdW-DF2 its top was over 0.1 eV lower (about 14% of a typical barrier) in 24, and that much higher in 11. Only 10 of the lower ones were converged saddles that lead to the products, and those were at most 0.5 eV lower.", "As a test of the program alone, VASP made r²SCAN+rVV10 single points on the same structures for 1099 steps of smaller fragments without spin. Its barriers differed from our DFT code's by a mean 0.004 eV (0.6% of their mean size), and by at most 0.03."], "outcome": "The top is a saddle that was converged on DFT's forces, with a negative curvature along its mode. DFT relaxations from its two sides gave the structures before and after it. Those could stop at 0.05 eV/Å, so either may be a shelf and no true minimum.", "top_above_the_reactants_eV": {"rev-vdW-DF2": 0.13, "r²SCAN+rVV10": 0.11, "optB88-vdW": 0.18, "RPBE": 0.16, "range": "0.07 eV, 48% of their mean size (0.07 eV without RPBE)"}, "top_above_the_free_molecule_eV": {"rev-vdW-DF2": -0.85, "r²SCAN+rVV10": -1.42, "optB88-vdW": -0.64, "RPBE": 0.21, "range": "1.63 eV, 209% of their mean size (0.78 eV without RPBE)", "signs": "differ, but only by RPBE's"}, "reaction_energy_eV": {"rev-vdW-DF2": -0.14, "r²SCAN+rVV10": -0.26, "optB88-vdW": -0.06, "RPBE": -0.07, "range": "0.20 eV, 151% of their mean size (0.20 eV without RPBE)", "signs": "agree"}, "rates": {"about": "By transition-state theory, at kT/h over the highest in free energy of the top and the two sides, with no tunnelling, diffusion or count of equivalent paths. Where two fragments meet, a constant is per site, and is to be multiplied by both coverages. The adsorbate's atoms vibrate harmonically on a rigid slab, with imaginary modes and those under 50 cm⁻¹ raised to that, which understates the entropy of what is loosely bound.", "°C": [200, 300, 400], "forward": {"rev-vdW-DF2_zero_point_change_to_the_top_eV": -0.09, "rev-vdW-DF2_prefactor_over_the_top_at_300_°C_per_s": "1.4e+13", "log10_rate_constant_per_s": {"rev-vdW-DF2": [12.6, 12.8, 12.9], "r²SCAN+rVV10": [12.8, 13.0, 13.1], "optB88-vdW": [12.1, 12.4, 12.6], "RPBE": [12.3, 12.5, 12.7], "range": [0.7, 0.6, 0.5], "range_without_RPBE": [0.7, 0.6, 0.5]}}, "backward": {"rev-vdW-DF2_zero_point_change_to_the_top_eV": -0.05, "rev-vdW-DF2_prefactor_over_the_top_at_300_°C_per_s": "2.8e+13", "log10_rate_constant_per_s": {"rev-vdW-DF2": [11.0, 11.5, 11.8], "r²SCAN+rVV10": [9.9, 10.6, 11.1], "optB88-vdW": [11.3, 11.7, 12.1], "RPBE": [11.4, 11.8, 12.1], "range": [1.5, 1.2, 1.0], "range_without_RPBE": [1.4, 1.1, 1.0]}}, "from_the_gas": {"about": "Of an ideal gas that is trapped at every collision, and then either leaves or takes this step, on 15 sites a nm².", "collisions_per_site_and_s_at_10_Pa": [10000.0, 9300.0, 8600.0], "log10_chance_per_collision": {"rev-vdW-DF2": [0.0, 0.0, 0.0], "r²SCAN+rVV10": [0.0, 0.0, 0.0], "optB88-vdW": [0.0, 0.0, 0.0], "RPBE": [-5.2, -4.8, -4.5], "range": [5.2, 4.8, 4.5], "range_without_RPBE": [0.0, 0.0, 0.0]}}}, "in_rev-vdW-DF2": {"apart": {"Si2H6*": "Si to 3 Cu (×2); H to 1 Cu (×2)", "H*": "H to 3 Cu", "SiH3SiH2*": "Si to 3 Cu; H to 1 Cu (×2); Si to 2 Cu"}, "along_the_path": {"before": {"eV_against_the_top_on_the_structures_mesh": -0.18, "parting_Si1–H3_Å": 1.61, "bonded": "Si to 3 Cu (×2); H to 1 Cu (×2)"}, "top": {"eV_against_the_top_on_the_structures_mesh": 0.0, "parting_Si1–H3_Å": 2.06, "bonded": "Si to 3 Cu; H to 1 Cu (×2); Si to 2 Cu"}, "after": {"eV_against_the_top_on_the_structures_mesh": -0.2, "parting_Si1–H3_Å": 2.92, "bonded": "Si to 3 Cu; H to 3 Cu; Si to 2 Cu; H to 1 Cu"}}, "at_the_top": {"bonds_to_the_slab_Å": {"Si1–Cu(s)": [2.31, 2.33, 2.68], "H3–Cu(s)": [1.65], "Si5–Cu(s)": [2.37, 2.43], "H8–Cu(s)": [1.71]}, "own_bonds_Å": {"Si1–H2": 1.5, "Si1–H4": 1.5, "Si1–Si5": 2.8, "Si5–H6": 1.5, "Si5–H7": 1.5, "Si5–H8": 1.61}, "bader_charge_e": -0.02, "bader_charges_e": {"Si1": 1.52, "H2": -0.63, "H3": -0.27, "H4": -0.62, "Si5": 1.78, "H6": -0.63, "H7": -0.62, "H8": -0.54}, "work_function_eV": {"clean": 5.02, "with_it": 4.74}, "d_band_centre_of_the_bonded_atoms_when_clean_eV": -2.44, "largest_move_of_a_slab_atom_Å": 0.16, "wavenumbers_cm-1": "533i 61 83 156 195 246 273 285 339 367 392 505 538 602 750 878 900 1145 1283 1499 2081 2091 2094 2118", "structure_Å": "Si1 0.00 0.00 1.95; H2 0.07 -1.34 2.62; H3 -1.91 -0.33 1.25; H4 -0.31 0.98 3.04; Si5 2.70 0.73 2.13; H6 2.69 2.04 2.85; H7 2.63 -0.34 3.19; H8 4.26 0.54 1.78; Cu(s) 0.17 -1.78 -0.05; Cu(s) -1.18 0.47 0.01; Cu(s) 1.41 0.49 0.16; Cu(s) 4.00 0.48 0.09"}}, "doubts": ["Some of these results are doubtful; see the notes after them."], "notes_on_the_results": {"doubts": ["On PET-MAD the molecule broke as it landed in 15 of 40 tries, so it probably also has a faster way to split than this one."]}, "run_times": ["a search for a fragment's poses with the learned potential PET-MAD (72 atoms): 480 s on 16 vCPUs (Intel Xeon).", "a search for a step's saddles with the learned potential PET-MAD (72 atoms): 1,146 s on 16 vCPUs (Intel Xeon).", "rev-vdW-DF2 search for a saddle and its ends in our DFT code, with the learned potential PET-MAD choosing the steps, 2 runs (72 atoms): 216 to 487 s each on 16 vCPUs (AMD EPYC).", "rev-vdW-DF2 relaxation of a slab in our DFT code (64 atoms): 33 s on 16 vCPUs (AMD EPYC).", "rev-vdW-DF2 single point on a slab in our DFT code, with a search for lower electronic states, 3 runs (64 to 72 atoms): 61 to 481 s each on 16 vCPUs (AMD EPYC, Intel Xeon).", "r²SCAN+rVV10 single point on a slab in our DFT code, with a search for lower electronic states, 2 runs (64 to 72 atoms): 156 to 349 s each on 16 vCPUs (AMD EPYC, Intel Xeon).", "optB88-vdW single point on a slab in our DFT code, with a search for lower electronic states, 2 runs (64 to 72 atoms): 51 to 71 s each on 16 vCPUs (AMD EPYC, Intel Xeon).", "RPBE single point on a slab in our DFT code, with a search for lower electronic states, 2 runs (64 to 72 atoms): 41 to 42 s each on 16 vCPUs (AMD EPYC).", "searches for saddles and their ends with a learned potential, and not DFT (72 atoms): 18 s on one shared H100.", "rev-vdW-DF2 force constants of an adsorbate by finite differences in our DFT code, 2 runs (72 atoms): 250 to 370 s each on 16 vCPUs (AMD EPYC)."]}